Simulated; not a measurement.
{"formula": "BaYSi4N7", "space_group": "P6_3mc", "property": "lattice thermal conductivity", "of": {"temperature_K": 300}, "method": {"name": "the phonons' Boltzmann equation with three-phonon, four-phonon and isotope scattering, and wave-like tunnelling between branches, on forces from r²SCAN", "program": "The DFT code, phono3py 4.13 and FourPhonon 1.3, with our own scripts for the force constants", "known_error": "In our test of r²SCAN near 300 K on 44 crystals that are bonded in three dimensions, it lay typically 13% above single crystals' measured values and 50% above polycrystals', and one in ten was off by a factor of 2."}, "notes": ["The conductivity is a mean over directions, for the perfect lattice as it is at 0 K, whether or not that survives to this temperature.", "The force constants were fitted to the forces in 54 randomly displaced supercells, with Born charges found by perturbation theory with r²SCAN.", "The strongest bonds set the cubic forces' share, which says little of a loosely held atom.", "The carriers' medians are weighted by the heat that each mode carries, and that of the free path needn't be the product of the other two. These medians follow whichever modes still carry the heat, so more scattering can raise them.", "Branches are counted from the lowest at each wavevector.", "The phonons' mesh has 245 wavevectors, and a listed mode's share of the heat is that of all its equivalent wavevectors together. The modes nearest Γ also stand for the longer waves that the mesh misses, so their shares, and those of the lowest frequencies, depend on the mesh.", "Tunnelling between branches is in the conductivity, and is left out of the shares of the heat and of the medians.", "The crystal is taken as perfectly ordered, and any mixing of its elements on one kind of site, as in a solid solution, would usually lower the conductivity, and greatly if their masses differ widely.", "An element's sites are numbered in the order in which the structure lists them.", "Wavevectors q are in the reciprocal axes of the conventional cell.", "The remaining notes are on the crystal's structure and ground state.", "The gap in r²SCAN is typically 20 to 30% too narrow, by our tests."], "structure": {"cell": {"a": 6.058, "c": 9.87}, "sites": [["Ba", "2b", "1/3", "2/3", 0], ["Y", "2b", "1/3", "2/3", 0.3733], ["Si", "2a", 0, 0, 0.4516], ["Si", "6c", 0.1742, 0.8258, 0.6832], ["N", "2a", 0, 0, 0.2605], ["N", "6c", 0.1524, 0.8476, 0.5113], ["N", "6c", 0.4874, 0.5126, 0.7355]], "relaxed_in": "r²SCAN", "starting_structure": "a calculated one from the Materials Project"}, "values": {"conductivity_W_per_m_K": 11, "conductivity_by_axis_W_per_m_K": {"a": 10, "b": 10, "c": 12}, "isotopically_pure_conductivity_W_per_m_K": 11, "conductivity_in_100_nm_grains_W_per_m_K": 5.3, "conductivity_by_axis_within_one_100_nm_grain_W_per_m_K": {"a": 5.2, "b": 5.2, "c": 5.4}, "frequency_below_which_heat_is_carried_in_100_nm_grains_cm-1": {"50%": 95, "90%": 352}, "percent_of_heat_by_the_lowest_three_branches_in_100_nm_grains": 53, "lattice_thermal_diffusivity_mm2_per_s": 4.9, "isochoric_heat_capacity_MJ_per_m3_K": 2.17, "heat_carriers": {"median_free_path_nm": 120, "median_speed_km_per_s": 4.2, "median_lifetime_ps": 24, "percent_of_heat_capacity_that_carries_half_the_heat": 0.53}, "frequency_below_which_heat_is_carried_cm-1": {"50%": 73, "90%": 212}, "percent_of_heat_by_frequency_cm-1": {"0 to 50": 21, "50 to 100": 54, "100 to 150": 4, "150 to 200": 9, "200 to 250": 3, "250 to 300": 1, "300 to 350": 2, "350 to 400": 1, "over 400": 4}, "percent_of_heat_by_branch": {"1": 24, "2": 30, "3": 21, "4": 1, "5": 2, "6": 0, "7 to 78": 22}, "modes_that_carry_the_most_heat": [{"branch": 3, "at": "q = (1/7, 0, 0)", "equivalent_wavevectors": 6, "frequency_cm-1": 73, "speed_km_per_s": 7.1, "lifetime_ps": 27, "percent_of_heat": 8.1}, {"branch": 2, "at": "q = (1/7, 0, 0)", "equivalent_wavevectors": 6, "frequency_cm-1": 43, "speed_km_per_s": 4.6, "lifetime_ps": 62, "percent_of_heat": 8.0}, {"branch": 3, "at": "q = (1/7, 0, 1/5)", "equivalent_wavevectors": 12, "frequency_cm-1": 87, "speed_km_per_s": 6.0, "lifetime_ps": 21, "percent_of_heat": 7.2}, {"branch": 2, "at": "q = (1/7, 0, 1/5)", "equivalent_wavevectors": 12, "frequency_cm-1": 56, "speed_km_per_s": 4.4, "lifetime_ps": 36, "percent_of_heat": 7.0}, {"branch": 1, "at": "q = (1/7, 0, 1/5)", "equivalent_wavevectors": 12, "frequency_cm-1": 53, "speed_km_per_s": 4.2, "lifetime_ps": 35, "percent_of_heat": 6.2}, {"branch": 1, "at": "q = (1/7, 0, 0)", "equivalent_wavevectors": 6, "frequency_cm-1": 43, "speed_km_per_s": 4.4, "lifetime_ps": 46, "percent_of_heat": 5.5}, {"branch": 3, "at": "q = (0, 0, 1/5)", "equivalent_wavevectors": 2, "frequency_cm-1": 58, "speed_km_per_s": 8.1, "lifetime_ps": 48, "percent_of_heat": 4.7}, {"branch": 2, "at": "q = (0, 0, 1/5)", "equivalent_wavevectors": 2, "frequency_cm-1": 33, "speed_km_per_s": 4.8, "lifetime_ps": 110, "percent_of_heat": 3.8}], "heat_capacity_weighted_anharmonic_linewidth_percent_of_frequency": 0.73, "cubic_forces_at_classical_thermal_displacements_percent_of_harmonic": 12, "four_phonon_percent_of_heat_carrying_phonons_scattering": 2, "tunnelling_percent_of_conductivity": 2}, "ground_state": {"method": "r²SCAN", "program": "dft", "energy_above_hull_meV_per_atom": 0, "magnetic_order": "none"}, "notes_on_the_results": {"notes": ["The conductivity would be 3% higher without four-phonon scattering, and unchanged in the relaxation-time approximation.", "Our own correction for the longest sound waves, which phono3py's mesh samples poorly, gives 20% of the conductivity.", "The grains' walls are taken to scatter every phonon. The conductivity in grains includes 0.25 W/(m K) of tunnelling, which was calculated again with the walls' scattering added to the modes' widths. The values by axis within one grain include tunnelling.", "By the fitted force constants, the lowest optical mode at Γ is 102 cm⁻¹, moving the atoms mostly perpendicular to c, with 90% of its kinetic energy on Ba; and the lowest mode of the waves that double the cell, at A, is 75 cm⁻¹, moving the atoms mostly perpendicular to c, with 53% of its kinetic energy on Ba, 18% on Y, 16% on Si (12% on Si2) and 13% on N. A mode can be low because its atoms are heavy, so these shares needn't show which atom is held most loosely.", "A separate calculation of its harmonic spectrum, by frozen waves, found no imaginary mode at its own wavevectors."]}, "run_times": {"this_property": ["Drawing of randomly displaced supercells: 3 s on 4 vCPUs (AMD EPYC).", "r²SCAN single point, 58 runs: from 6 s (78 atoms, 4 k-points) to 23 s (130 atoms, 6 k-points) on 16 vCPUs (AMD EPYC), summing to 12 min.", "r²SCAN DFPT permittivity and Born charges with their ground state (26 atoms, 48 k-points, further k-points of its own for the field's response): 14 s on 16 vCPUs (AMD EPYC).", "phono3py and FourPhonon, phonon Boltzmann transport with three-phonon scattering and randomly sampled four-phonon processes, after a fit of force constants to given forces (26 atoms, 245 three-phonon q-points): 6.7 min on 16 vCPUs (AMD EPYC).", "Together these used 5.2 vCPU-hours."]}}